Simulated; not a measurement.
{"formula": "HgGa4As4Se", "space_group": "R3m", "property": "point defect", "of": {"defect": "Mn on Ga's site", "site": ["Ga", "3a", 0, 0, 0.7971]}, "method": {"name": "HSE06 supercell at one k-point, with the atoms held where r²SCAN+rVV10 left them after a search in PBEsol, and corrected for its size", "program": "VASP 6.6.1, with our DFT code for the band gap and the permittivities, our DFT code for the step to the valence-band top, and pydefect 0.10.1 for the correction", "known_error": "Twelve levels of V to Ni in five semiconductors, none an oxide or halide, lay 0.2 eV too near the valence band on average and up to 0.75. Any check of this hybrid's levels against measurement, here or in the notes, used r²SCAN's step from the supercell's highest filled level to the valence-band top. None was repeated with the hybrid's own step, which is used here. That step is calculated in our DFT code, and is taken to be the same in VASP."}, "notes": ["Charges from +4 to −4 were calculated, in a supercell of 70 atoms whose images lie 10.7 Å apart. There, at one mean-value k-point, away from Γ, VASP relaxed 52 defect structures with PBEsol, and then, with r²SCAN+rVV10, the best at each charge that the defect held. A relaxation stops, often at its first step in the second functional, once it is predicted to gain under 4 meV more in the first or 8 meV in the second, and that gain is counted. One that runs out of steps may have up to 50 meV left. The size correction (after Kumagai and Oba) uses a static permittivity of 14.7 to 15.8 by axis. Of three sites it is on the one that is lowest at a charge of +4, by 0.08 and 0.12 eV in PBEsol. Its other charges were started only there, and on another site its levels may differ. Of the four sites that Ga has, only three were calculated.", "Where Mn has a partly filled d or f shell, its levels are less sure, since its structures and spins come from semilocal functionals, and a hybrid too can misplace such a shell.", "Only the nearest neighbours are listed, so longer bonds may be left out.", "The remaining notes are on the crystal's structure and ground state.", "Without spin–orbit coupling, a narrow gap in r²SCAN+rVV10 of a compound of Sb, Te, Hg or Tl can be too wide as well as too narrow.", "With spin–orbit coupling a gap in r²SCAN+rVV10 is usually too narrow, so it needn't be nearer the real one than the gap without."], "caution": "Some of these results are doubtful; see the notes after them.", "structure": {"cell": {"a": 4.026, "c": 50.365}, "sites": [["Hg", "3a", 0, 0, 0], ["Ga", "3a", 0, 0, 0.1949], ["Ga", "3a", 0, 0, 0.3992], ["Ga", "3a", 0, 0, 0.5925], ["Ga", "3a", 0, 0, 0.7971], ["As", "3a", 0, 0, 0.0503], ["As", "3a", 0, 0, 0.2436], ["As", "3a", 0, 0, 0.4479], ["As", "3a", 0, 0, 0.8457], ["Se", "3a", 0, 0, 0.6402]], "relaxed_in": "r²SCAN+rVV10", "starting_structure": "a calculated one, made by putting other elements into a structure from the Materials Project or the Crystallography Open Database and relaxing it with the learned potential PET-OMat"}, "values": {"host_band_gap_eV": 0.98, "stable_charges": [0, -1], "transition_levels": [{"charges": "0/-1", "above_valence_band_eV": null, "below_conduction_band_eV": null}]}, "ground_state": {"method": "r²SCAN+rVV10", "program": "our DFT code", "energy_above_hull_meV_per_atom": 17, "magnetic_order": "none"}, "notes_on_the_results": {"notes": ["VASP then ran HSE06 on four of the defect's structures and on the perfect cell, with the atoms held. Those are the states that were stable in r²SCAN or might become so, with any other spin that lay lowest in PBEsol but that neither of the two could hold, and the hybrid hasn't tested any other charge. The valence-band top is the perfect cell's highest level, moved by HSE06's own step from its k-point to the true top, and the gap of 1.0 eV is HSE06's by our DFT code. These values leave out spin–orbit coupling, which narrows the ground state's gap by 0.11 eV. The step from the perfect cell's highest filled level to the valence-band top is 0.22 eV, by two HSE06 runs in our DFT code on r²SCAN+rVV10's structures: the perfect supercell at its one k-point, and the crystal's own cell on a k-mesh. Having only one k-point shifts that level, usually downwards through the exact exchange, and counting the step from it cancels that error.", "A carrier is widely spread in the hybrid. In so small a cell its exchange with itself and the size correction then make its level too deep, so that isn't settled. In our tests such acceptors came out 0.15 to 0.35 eV deeper than measured.", "As the Fermi level rises through the gap, the defect's charge goes from 0 to −1. (0/−1) isn't settled, and came out 0.15 eV above the valence-band top and 0.83 eV below the conduction-band bottom. No positive state was found to be stable in the gap (though the crossing (+1/0) lies only 0.27 eV inside the valence band).", "Counting from the valence-band top, the study from r²SCAN+rVV10's energies, in the same gap, has (0/−1) at 0.11 eV.", "At a charge of 0, with four unpaired electrons and 88% of the atoms' spin on one Mn, it has 4 As at 2.47 Å, where Ga had 4 As at 2.46 Å. At a charge of −1, with five unpaired electrons and 95% of the atoms' spin on one Mn, it has 4 As at 2.49 Å, where Ga had 4 As at 2.46 Å.", "In HSE06 some of the charge is in a band at a charge of +2, so that state is left out.", "At a charge of 0 a carrier has a wide orbital, which in so small a cell gains up to 0.08 eV too much by exchange with itself, so it may be bound that much less."]}, "run_times": {"this_property": ["Our DFT code, r²SCAN single point, 2 runs (10 atoms): 11 s (49 k-points) and 15 s (196 k-points) on 4 vCPUs (AMD EPYC).", "Our DFT code, r²SCAN single point with band energies (10 atoms, 121 k-points, bands at 88 k-points): 20 s on 16 vCPUs (AMD EPYC).", "Our DFT code, r²SCAN single point with band energies (10 atoms, 121 k-points, bands at 3 k-points): 15 s on 4 vCPUs (AMD EPYC).", "Our DFT code, HSE06 single point (10 atoms, 100 k-points): 1.9 min on 16 vCPUs (AMD EPYC).", "Our DFT code, r²SCAN single point with band energies (10 atoms, 100 k-points, bands at 4 k-points): 12 s on 4 vCPUs (AMD EPYC).", "Our DFT code, r²SCAN DFPT Γ-point phonons, permittivity and Born charges with their ground state (10 atoms, 196 k-points, further k-points of its own for the field's response): 3.1 min on 16 vCPUs (AMD EPYC).", "pydefect, finite-size charge corrections, 56 runs: 2 to 4 s each on 4 vCPUs, summing to 2.4 min.", "Our DFT code, HSE06 single point of the perfect supercell for the step to the valence-band top (70 atoms, 1 k-point): 23 s on 16 vCPUs (Intel Xeon).", "Our DFT code, HSE06 single point with band edges for the step to the valence-band top (10 atoms, 98 k-points): 19 s on 16 vCPUs (Intel Xeon).", "Its runs, timed or not, include those on the perfect crystal, and the semilocal search for the defect's structures."]}}